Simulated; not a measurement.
{"formula": "ScHf3Ir12", "space_group": "P4/mmm", "property": "Mössbauer parameters", "of": {"nucleus": "193Ir"}, "method": {"name": "r²SCAN", "program": "dft", "known_error": "These runs use's own PAW data, which differ from the ground state's."}, "notes": ["Spin–orbit coupling is left out, which can move the gradients at and beside Hf and Ir. In our tests it moved some heavy elements' by next to nothing, and Bi's in Bi₂Se₃ by over half."], "caution": "Some of these results are doubtful; see the notes after them.", "structure": {"cell": {"a": 3.938, "c": 15.735}, "sites": [["Sc", "1a", 0, 0, 0], ["Hf", "1b", 0, 0, 0.5], ["Hf", "2g", 0, 0, 0.2491], ["Ir", "1c", 0.5, 0.5, 0], ["Ir", "1d", 0.5, 0.5, 0.5], ["Ir", "2h", 0.5, 0.5, 0.2495], ["Ir", "4i", 0, 0.5, 0.1246], ["Ir", "4i", 0, 0.5, 0.3747]], "relaxed_in": "r²SCAN", "starting_structure": "a guess, made by putting other elements into another crystal's structure, and relaxing or resizing it with learned potentials"}, "values": {"sites": {"Ir1": {"isomer_shift_mm_per_s": 0.63, "quadrupole_splitting_mm_per_s": -0.79, "Vzz_1e21_V_per_m2": -5.13, "asymmetry": 0, "Vzz_axis": "along c"}, "Ir2": {"isomer_shift_mm_per_s": 0.55, "quadrupole_splitting_mm_per_s": -0.42, "Vzz_1e21_V_per_m2": -2.72, "asymmetry": 0, "Vzz_axis": "along c"}, "Ir3": {"isomer_shift_mm_per_s": 0.57, "quadrupole_splitting_mm_per_s": -0.48, "Vzz_1e21_V_per_m2": -3.09, "asymmetry": 0, "Vzz_axis": "along c"}, "Ir4": {"isomer_shift_mm_per_s": 0.61, "quadrupole_splitting_mm_per_s": -0.79, "Vzz_1e21_V_per_m2": -5.08, "asymmetry": 0.15, "Vzz_axis": "at right angles to c"}, "Ir5": {"isomer_shift_mm_per_s": 0.55, "quadrupole_splitting_mm_per_s": -0.46, "Vzz_1e21_V_per_m2": -3.0, "asymmetry": 0.01, "Vzz_axis": "at right angles to c"}}, "mean_isomer_shift_mm_per_s": 0.58}, "ground_state": {"method": "r²SCAN", "program": "dft", "energy_above_hull_meV_per_atom": 6, "magnetic_order": "none"}, "notes_on_the_results": {"notes": ["The parameters are for atoms at rest. Velocities are for the γ ray of 73 keV. The splitting has the sign of eQVzz, for the ground level's tabulated quadrupole moment Q of +751 mb (Stone, IAEA, INDC(NDS)-0833, 2021). A site's number counts its element's sites in the structure's order.", "At Ir1, a coarser mesh of k-points changes the quadrupole splitting by 0.06 mm/s.", "At Ir2, a coarser mesh of k-points changes the quadrupole splitting by 0.07 mm/s.", "At Ir3, a coarser mesh of k-points changes the quadrupole splitting by 0.04 mm/s.", "At Ir4, a coarser mesh of k-points changes the quadrupole splitting by 0.08 mm/s.", "At Ir5, a coarser mesh of k-points changes the quadrupole splitting by 0.06 mm/s.", "By Löwdin's projections in the DFT code, Ir1's d orbitals hold 7.95 electrons, and dxy + dx²−y² − (dxz + dyz)/2 − dz² is +0.16, with z along the axis of Vzz; Ir3's d orbitals hold 7.92 electrons, and dxy + dx²−y² − (dxz + dyz)/2 − dz² is +0.09, with z along the axis of Vzz; Ir4's d orbitals hold 7.94 electrons, and dxy + dx²−y² − (dxz + dyz)/2 − dz² is +0.12, with z along the axis of Vzz. These counts move charge from anions to cations, so they compare only between sites with like neighbours, and to about 0.03 electron. A positive imbalance makes Vzz more positive, but uneven p orbitals, which aren't counted, often outweigh it.", "The isomer shift is against Ir metal, from the density at the nucleus by a straight line that is fitted to the measured shifts of 7 sites. So few sites make the known error itself unsure, and five of them are complex ions, which we calculated in salts of our own choice."]}, "run_times": {"this_property": ["r²SCAN single point with electric field gradients (16 atoms, 768 k-points): 64 s on 4 vCPUs (Intel Xeon).", "r²SCAN single point with electric field gradients on a coarser k-mesh as a check (16 atoms, 392 k-points): 3.2 min on 4 vCPUs (Intel Xeon).", "r²SCAN single point (16 atoms, 864 k-points): 53 s on 16 vCPUs (Intel Xeon).", "Together these used 31 vCPU-minutes."]}}